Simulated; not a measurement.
{"formula": "Rb2Cr(SO4)2·6H2O", "space_group": "P2_1/c", "property": "a calculation that gave no result", "of": {"calculation": "Bader's analysis"}, "method": {"name": "Bader's analysis, for the crystal as relaxed in r²SCAN+U (U = 1 eV on Cr)", "program": "dft"}, "notes": ["The remaining notes are on the crystal's structure and ground state.", "In our tests on oxides, the gap in r²SCAN with a U missed measured ones by 0.5 eV on average, and was about as often too wide as too narrow.", "r²SCAN+U can choose the wrong magnetic order, or give one to a crystal that really has none."], "caution": "The crystal's structure or ground state is in some doubt; see the notes after the results.", "structure": {"cell": {"a": 6.258, "b": 12.404, "c": 9.311, "beta": 104.83}, "sites": [["Rb", "4e", 0.3444, 0.1519, 0.6186], ["Cr", "2a", 0, 0, 0], ["H", "4e", 0.0186, 0.6972, 0.6771], ["H", "4e", 0.0833, 0.6063, 0.7962], ["H", "4e", 0.0866, 0.1225, 0.2392], ["H", "4e", 0.3186, 0.0903, 0.2086], ["H", "4e", 0.3222, 0.6447, 0.5322], ["H", "4e", 0.3376, 0.5654, 0.4023], ["S", "4e", 0.2787, 0.6357, 0.1096], ["O", "4e", 0.019, 0.1239, 0.7996], ["O", "4e", 0.0605, 0.6667, 0.1331], ["O", "4e", 0.1632, 0.1091, 0.1611], ["O", "4e", 0.2492, 0.5724, 0.9719], ["O", "4e", 0.2935, 0.57, 0.4965], ["O", "4e", 0.4017, 0.5684, 0.2369], ["O", "4e", 0.4112, 0.7339, 0.1029]], "relaxed_in": "r²SCAN+U (U = 1 eV on Cr)", "starting_structure": "a measured one from the Crystallography Open Database"}, "ground_state": {"method": "r²SCAN+U", "program": "dft", "energy_above_hull_meV_per_atom": 26, "magnetic_order": "ferromagnetic", "kind_of_order_is_decided_in_this_method": false}, "notes_on_the_results": {"notes": ["The DFT code has no result, since this run didn't finish.", "The remaining notes are on the crystal's structure and ground state.", "The magnetic order is undecided, since the lowest states are too close to rank with confidence."]}, "run_times": {"this_calculation": ["r²SCAN+U single point with Bader charges, stopped by an error, 2 runs (62 atoms, 72 k-points, spin-polarised): 6.6 to 9.7 min each on 16 vCPUs (Intel Xeon).", "r²SCAN+U single point with Bader charges, stopped by an error (62 atoms, 72 k-points, spin-polarised): 6.0 min on 32 vCPUs (Intel Xeon).", "Together these used 7.5 vCPU-hours."]}}